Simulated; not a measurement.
{"formula": "Rb4SrU3O12", "space_group": "Im-3m", "property": "effective masses", "method": {"name": "r²SCAN without spin–orbit coupling or phonons, as the bare bands' conductivity masses, averaged over each edge's carriers at 300 K", "program": "The DFT code and BoltzTraP2 26.3.1"}, "notes": ["The distance to the next band is the least at one k-point, among the states within 0.1 eV of the edge.", "A density-of-states mass gives the effective density of states at 300 K, and can lie under the conductivity mass where a band isn't parabolic.", "Values are capped at 50 mₑ. A heavier mass is only rough, and the interpolation's noise can make it far too light.", "The calculated cell is nearly 4 copies of a smaller one. That folds the bands, so the next band can be the same one, brought from another wavevector.", "In reality an actinide's 5f bands are much changed by spin–orbit coupling and by correlation, which are left out, so the figures for any edge that is made of them are only a rough guide.", "The remaining notes are on the crystal's structure and ground state.", "Where empty 5f levels set the gap, that in r²SCAN can be far narrower than a hybrid functional's, and we haven't tested it against measurement.", "With spin–orbit coupling a gap in r²SCAN is usually too narrow, so it needn't be nearer the real one than the gap without."], "caution": "Some of these results are doubtful; see the notes after them.", "structure": {"cell": {"a": 8.77}, "sites": [["Rb", "8c", 0.25, 0.25, 0.25], ["Sr", "2a", 0, 0, 0], ["U", "6b", 0, 0.5, 0.5], ["O", "12d", 0.25, 0, 0.5], ["O", "12e", 0.2801, 0, 0]], "relaxed_in": "r²SCAN", "starting_structure": "a calculated one from the Alexandria database"}, "values": {"electron_mass_mₑ": "over 50", "electron_density_of_states_mass_mₑ": 21, "effective_density_of_conduction_states_at_300_K_per_cm3": 2.5e+21, "distance_to_the_next_conduction_band_eV": 0.0, "hole_mass_mₑ": 2.5, "hole_density_of_states_mass_mₑ": 6.2, "effective_density_of_valence_states_at_300_K_per_cm3": 3.9e+20, "distance_to_the_next_valence_band_eV": 0.0}, "ground_state": {"method": "r²SCAN", "program": "dft", "energy_above_hull_meV_per_atom": 0, "magnetic_order": "none"}, "notes_on_the_results": {"notes": ["Electrons: 70 mₑ in all directions. Their density-of-states mass, with all bands and valleys, is 21.4 mₑ. At the edge's own wavevector, the next band lies 0.04 eV higher. Among the states within 0.1 eV of the edge, that vertical distance falls to zero.", "Three bands meet at the valence top, to within 5 meV."], "on_the_method": {"known_error": "We have no test on bands as narrow as its electrons', whose masses depend strongly on the functional, and whose real carriers often hop as small polarons."}}, "run_times": {"this_property": ["r²SCAN single point with band energies, 3 runs (20 atoms, 3×3×3 k-mesh): from 10 s (bands at 1 k-point) to 17 s (bands at 16 k-points) on 4 vCPUs (Intel Xeon), summing to 43 s.", "r²SCAN single point with band energies, 4 runs (20 atoms, 3×3×3 k-mesh): from 15 s (bands at 96 k-points) to 35 s (bands at 320 k-points) on 16 vCPUs, summing to 84 s.", "BoltzTraP2, band interpolation and Boltzmann transport (20 atoms, 15 bands, 201 irreducible k-points): 13 s on 4 vCPUs (AMD EPYC).", "Together these used 26 vCPU-minutes."]}}